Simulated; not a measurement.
{"series": "Cu(acac)2* + H* → Cu(acac)* + Hacac* (Hacac is acetylacetone (enol), C5H8O2) (acac is acetylacetonate, C5H7O2), on the clean faces of conductors", "what_changes": "the face", "about": "These values are gathered from the members' own records, and the series may have further members that aren't given here. A pair of members is compared in the methods that have both. The methods disagree on it if two put it in opposite orders, each by more than any stated margin, and it's otherwise too close to tell if one is within that margin. Signs are counted likewise. A percentage is null where the mean size is within the margin. Agreement between methods doesn't show that they're right.", "quantities": [{"quantity": "the reaction's energy, in eV", "methods_and_checks": ["Plane-wave PAW DFT. rev-vdW-DF2 made the structures and vibrations, from starts that learned potentials proposed, and r²SCAN+rVV10, optB88-vdW and RPBE are single points on those structures. optB88-vdW is close kin to rev-vdW-DF2, so their agreement shows little, and RPBE has no dispersion, so it binds large fragments too weakly. A star marks what is adsorbed. Each fragment is alone in its cell on a clean face, where a film that grows is crowded and rough. Energies are electronic, with no zero-point energy unless they say so. Against 9 binding energies of H, O and small molecules on Ru, Rh and Ir, derived from measurements, the mean absolute error was 0.33 eV (29% of the mean size) in rev-vdW-DF2, 0.49 (43%) in r²SCAN+rVV10, 0.33 (29%) in optB88-vdW and 0.29 (25%) in RPBE. In rev-vdW-DF2, all of them were too strong. RPBE's error is mostly that of NH₃ and two alkanes, which it binds too weakly or not at all. In rev-vdW-DF2, 7 differences between them of over 0.2 eV (0.61 on average) were 25% off, and 100% had the right sign. So rev-vdW-DF2 missed our pass mark (0.2 eV and 25%, with differences under 50% off and 85% right in sign). Trends between faces are barely tested. No measured case had a halogen, a precursor or a large ligand, or was on Mo or a compound. In all 26 whole reactions that were checked against tabulated enthalpies (of metal halides, carbonyls and RuO₄), all four methods put the way from the gaseous precursor to the film too far uphill, by a mean 1.6 to 1.9 eV a molecule (47% to 57% of the mean size). Their spread doesn't show this error, and how it's shared among the steps is unknown."], "members": [{"member": "Cu(111)", "rev-vdW-DF2": -0.14, "r²SCAN+rVV10": 0.23, "optB88-vdW": -0.08, "RPBE": -0.96}, {"member": "η₂-CuAl(001)", "rev-vdW-DF2": -0.94, "r²SCAN+rVV10": -0.79, "optB88-vdW": -0.91, "RPBE": -0.43}, {"member": "θ-CuAl₂(001)", "note": "Cu(acac)2* moves an atom of the slab by 0.89 Å, so it doesn't simply lie on the face as that was cut. Cu(acac)* moves distant atoms of the slab by up to 0.51 Å, so its energy may include a change of the face itself.", "rev-vdW-DF2": -0.66, "r²SCAN+rVV10": -0.49, "optB88-vdW": -0.62, "RPBE": -0.62}, {"member": "θ-CuAl₂(101)", "rev-vdW-DF2": 0.51, "r²SCAN+rVV10": 0.61, "optB88-vdW": 0.57, "RPBE": 0.54}]}, {"quantity": "the barrier, as the rise from the reactants to the highest of them, the top and the products, in eV"}]}